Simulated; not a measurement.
{"formula": "La6As5F", "space_group": "C2/m", "property": "relaxed structure and formation energy", "method": {"name": "r²SCAN+rVV10", "program": "dft"}, "notes": ["A learned potential took the relaxation's first steps, and DFT finished it. No distortion of lower symmetry was looked for, except any that an order of spins or orbitals brings, so the crystal may be unstable against one.", "The hull is built from a list of measured and predicted phases of these elements, in the same method. Most of those were relaxed by a learned potential and then loosely by DFT, which in a few left the potential's cell as it was.", "The states at the Fermi level are averaged over about 0.1 eV.", "A label such as La1 counts that element's sites, in the structure's order.", "The formation energy is relative to double hcp La, grey As and F₂ molecules.", "Our list of phases has no other structure of this formula, so none was compared."], "values": {"formation_energy_eV_per_atom": -1.994, "energy_above_hull_meV_per_atom": 41, "cohesive_energy_eV_per_atom": 5.46, "band_gap_eV": 0.0, "states_at_fermi_level_per_eV_per_atom": 0.32, "unenhanced_sommerfeld_coefficient_mJ_per_K2_per_mol_of_atoms": 0.75, "density_g_per_cm3": 6.09, "volume_Å3_per_atom": 27.87, "magnetic_order": "none", "dimensions_of_bonding": 3, "is_polar": false, "nearest_neighbours_Å": {"La–As": 3.02, "La–F": 3.03}, "neighbours": {"La1": "5 As (1 at 3.02, 2 at 3.03 and 2 at 3.04 Å) and 1 F at 3.05 Å [LaAs₅F octahedron]", "La2": "5 As (1 at 3.02, 3 at 3.03 and 1 at 3.04 Å) and 1 F at 3.03 Å [LaAs₅F octahedron]", "As1": "6 La (2 at 3.02 and 4 at 3.03 Å)", "As2": "6 La (2 at 3.02 and 4 at 3.04 Å)", "As3": "6 La at 3.03 Å", "F": "6 La (4 at 3.03 and 2 at 3.05 Å)"}, "lowest_mixture_of_other_formulas": [{"formula": "LaAs", "space_group": "Fm-3m", "share_of_atoms": 0.833, "formation_energy_eV_per_atom": -1.834, "structure_is_from": "the Materials Project"}, {"formula": "LaF3", "space_group": "P6_3cm", "share_of_atoms": 0.111, "formation_energy_eV_per_atom": -4.559, "structure_is_from": "the Materials Project"}, {"formula": "La", "share_of_atoms": 0.056}], "energy_above_that_mixture_meV_per_atom": 41}, "structure": {"cell": {"a": 7.43, "b": 12.86, "c": 7.43, "beta": 109.55}, "sites": [["La", "4i", 0.2494, 0, 0.7524], ["La", "8j", 0.2503, 0.1666, 0.2507], ["As", "2a", 0, 0, 0], ["As", "4g", 0, 0.3315, 0], ["As", "4h", 0, 0.1665, 0.5], ["F", "2d", 0, 0.5, 0.5]], "relaxed_in": "r²SCAN+rVV10", "before_relaxation": {"source": "a calculated one from the Alexandria database", "space_group": "C2/m", "cell": {"a": 7.466, "b": 12.924, "c": 7.465, "beta": 109.53}, "sites": [["La", "4i", 0.2486, 0, 0.7531], ["La", "8j", 0.2496, 0.1673, 0.25], ["As", "2a", 0, 0, 0], ["As", "4g", 0, 0.3318, 0], ["As", "4h", 0, 0.1665, 0.5], ["F", "2d", 0, 0.5, 0.5]]}}, "notes_on_the_results": {"notes": ["Through its 5 As and 1 F, each La shares edges with 12 La, and corners with 6 La (La–As/F–La 179 to 180°).", "No lower state came from starting with parallel spins."], "on_the_method": {"known_error": "On compounds with a large volume per atom in our tests, it missed measured formation enthalpies by 0.06 eV per atom and volumes by 1.7% on average. Its competing phases and elements may have used any of our builds. Put on one zero, their energies agreed within 0.13 meV per atom in nine of ten, but about one magnetic run in fifty ended in another state."}}, "run_times": {"relaxation_and_ground_state": ["The learned potential PET-MAD, first guess at the structure, which DFT may not use (12 atoms): 13 s on 4 vCPUs (AMD EPYC).", "r²SCAN+rVV10 single point (12 atoms, 3×3×3 k-mesh, spin-polarised): 19 s on 4 vCPUs (AMD EPYC).", "r²SCAN+rVV10 single point, 4 runs (12 atoms): from 7 s (96 k-points, light settings) to 14 s (256 k-points) on 16 vCPUs (AMD EPYC), summing to 44 s.", "r²SCAN+rVV10 relaxation (12 atoms, 5×5×5 k-mesh, 5 steps): 20 s on 16 vCPUs (AMD EPYC).", "r²SCAN+rVV10 single point with band energies (12 atoms, 135 k-points, bands at 211 k-points): 25 s on 16 vCPUs (AMD EPYC).", "Together these used 26 vCPU-minutes."]}}